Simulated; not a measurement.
{"material": "amorphous Ge₄₄Se₃₈Te₁₈", "nominal_atomic_percent": {"Ge": 44.0, "Se": 38.0, "Te": 18.0}, "how_its_cells_were_made": "A learned potential (a NEP) cooled 6 melts of about 100 atoms (starting temperature 1200 K) at 0.7 K/ps, under 0.3 GPa, and another, PET-MAD, annealed them. VASP, in r²SCAN+rVV10 without spin, then relaxed each glass's atoms and volume at 0 K. The melts were cooled under a load, which was chosen to bring six trial glasses near their measured densities. So fast a quench leaves more disorder than a real glass has, and the composition may really crystallise or unmix.", "cell": "Number 6 of 6. One cell's values scatter about the glass's.", "atoms_in_the_cell": {"Ge": 44, "Se": 38, "Te": 18}, "structure": {"method": "A learned potential's quench, last relaxed in r²SCAN+rVV10 by our DFT code.", "cubic_cell_side_angstrom": 14.385, "positions_angstrom": {"Ge": [[2.64, 12.43, 6.27], [13.92, 2.49, 1.06], [9.22, 11.14, 13.37], [3.75, 9.28, 8.34], [0.44, 8.95, 6.75], [8.49, 9.57, 6.38], [0.39, 11.34, 6.07], [5.34, 2.91, 5.93], [12.03, 13.63, 2.57], [8.8, 10.4, 2.61], [9.43, 11.58, 9.46], [10.85, 3.02, 3.24], [10.79, 12.98, 4.68], [12.96, 5.78, 2.49], [0.09, 11.39, 3.63], [9.64, 13.91, 10.29], [10.89, 9.17, 3.24], [3.32, 6.98, 0.4], [7.73, 4.22, 3.75], [6.81, 12.38, 4.6], [3.08, 6.4, 11.18], [13.78, 0.79, 5.87], [6.55, 12.8, 11.61], [4.77, 3.41, 0.23], [2.53, 1.51, 13.75], [0.19, 7.7, 3.02], [3.64, 4.75, 8.06], [12.85, 1.42, 9.35], [5.34, 1.06, 3.09], [5.59, 6.2, 8.83], [8.98, 5.29, 10.73], [0.03, 13.77, 9.23], [9.9, 4.27, 0.48], [14.02, 6.03, 7.8], [10.7, 8.51, 11.15], [3.11, 13.12, 3.72], [9.23, 13.55, 14.16], [11.35, 5.1, 10.12], [9.73, 7.12, 7.03], [10.66, 6.77, 2.78], [1.68, 10.65, 0.32], [0.57, 13.16, 13.74], [4.96, 9.48, 11.79], [12.89, 10.21, 2.1]], "Se": [[10.97, 9.8, 9.11], [10.7, 14.27, 12.3], [4.86, 2.71, 8.25], [10.94, 9.55, 5.58], [2.63, 2.98, 1.24], [8.54, 7.55, 11.34], [5.4, 5.95, 11.22], [6.85, 13.81, 13.67], [11.51, 5.3, 7.74], [4.38, 11.85, 11.45], [2.99, 13.65, 14.14], [13.75, 2.62, 7.57], [12.41, 6.89, 11.31], [4.25, 2.53, 12.45], [3.72, 11.62, 8.28], [2.75, 8.79, 10.58], [9.42, 6.65, 0.78], [13.75, 7.23, 5.5], [13.07, 3.88, 3.93], [1.81, 6.1, 13.15], [11.88, 11.96, 0.83], [5.37, 12.94, 2.59], [11.24, 9.92, 12.94], [14.01, 8.35, 8.85], [3.79, 9.27, 14.2], [2.75, 8.2, 6.52], [6.06, 5.11, 5.36], [7.91, 10.77, 11.26], [8.77, 12.82, 3.05], [2.0, 4.85, 9.8], [7.3, 0.02, 10.01], [10.59, 0.9, 8.62], [7.1, 9.79, 4.23], [9.28, 6.1, 4.69], [14.21, 8.95, 0.49], [0.21, 1.4, 13.13], [6.55, 2.23, 1.33], [5.99, 8.52, 8.37]], "Te": [[1.98, 0.25, 7.56], [11.44, 1.34, 1.12], [10.92, 1.22, 5.27], [5.67, 5.85, 0.35], [0.22, 13.9, 2.78], [8.47, 3.62, 12.59], [3.18, 2.34, 4.58], [12.78, 3.24, 11.23], [12.85, 12.73, 7.24], [8.04, 12.06, 7.34], [2.15, 4.65, 5.93], [7.51, 9.81, 0.49], [7.27, 1.41, 5.02], [2.59, 6.49, 2.81], [0.28, 12.09, 11.11], [12.74, 4.78, 0.04], [2.48, 10.53, 2.99], [7.89, 5.0, 8.31]]}}, "density": {"method": "The volume that VASP's r²SCAN+rVV10 gave after the learned potential's quench.", "known_error": "It was about 4% under the measured density in 32 chalcogenide glasses and films.", "g_per_cm3": 4.74}, "thermal_conductivity": {"method": "Calculated by the harmonic theory of Allen and Feldman, in r²SCAN+rVV10 without spin, by our plane-wave PAW DFT code. That relaxed the cell's atoms again at its volume, to 0.003 eV/Å, and found its force constants by perturbation theory, at 300 eV and Γ. They were interpolated to 4×4×4 wavevectors, with the long-ranged forces of the Born charges. A mode's diffusivity sums its couplings to the others by the heat flux, and we gave that sum's delta function a Gaussian's standard deviation of 0.37 meV, which is four spacings of the lower half of the modes. The modes have Bose–Einstein statistics, and the structure is frozen at every temperature. Anharmonicity, the long free paths of sound waves, any electrons' heat and a film's interfaces are left out.", "known_error": "It usually reads low, and it failed its check on changes. For about 35 chalcogenide glasses and films at room temperature, it gave a median of about 0.75 of the measured value, and 0.6 to 1.15 for eight in ten. Most bulk selenides read about 0.7, as did Ge₂Sb₂Te₅, the best-measured film, while one laboratory's films and two Te-rich glasses mostly read high. It followed the changes among bulk Ge–Ga–Se glasses, but among like tellurides it did worse than assuming none. Other temperatures are unchecked, and many such glasses soften or crystallise below 600 K.", "at_300_k_w_per_m_k": 0.161, "along_x_y_and_z_at_300_k_w_per_m_k": [0.144, 0.168, 0.171], "by_temperature_w_per_m_k": {"100 K": 0.145, "150 K": 0.154, "200 K": 0.158, "250 K": 0.16, "300 K": 0.161, "400 K": 0.162, "500 K": 0.163, "600 K": 0.163}}, "dielectric_response": {"method": "Perturbation theory in r²SCAN+rVV10 by our DFT code, on one shifted k-point, with the ions' part from the harmonic modes at Γ. One soft mode can dominate that part in a cell.", "known_error": "These weren't checked against measurements, and defect levels in a quenched cell's gap can inflate them. In 99 chalcogenide cells the electronic constant was a median 6% above that of a method in VASP, and the static one 9%. In this cell, the program warned that the k-points may be too few for this response.", "electronic_dielectric_constant": 10.5, "static_dielectric_constant": 18.7, "mean_born_charges_e": {"Ge": 2.02, "Se": -1.77, "Te": -1.2}}, "run_times": ["r²SCAN+rVV10 relaxation, perturbation theory with a field and Allen–Feldman sums in our DFT code (100 atoms): 1,034 s on 16 vCPUs (AMD EPYC)."]}